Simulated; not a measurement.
{"formula": "Na3SiTe3", "space_group": "P2_1/c", "property": "band gap", "method": {"name": "HSE06, without phonons or spin–orbit coupling, but for the values that name the coupling", "program": "dft", "known_error": "In our tests on 150 semiconductors to which it gave 1 to 4 eV, HSE06 missed the measured gap by 0.3 eV on average, and was up to about 1 eV too narrow in ionic ones."}, "notes": ["HSE06's band edges were sought on its k-mesh, at points where the ground state's bands lie at or near their edges, and where its own levels pointed to a narrower gap. So a place that symmetry doesn't fix is usually taken from those bands, and is only rough.", "The change that spin–orbit coupling makes to the gap is from HSE06 made self-consistent with it.", "In our tests on 16 gaps under 4 eV, HSE06 with the coupling was 0.2 eV narrower than measured on average, and it can be 1 eV narrower in an ionic crystal.", "Coordinates of k are in the reciprocal axes of the conventional cell."], "caution": "The crystal's structure or ground state is in some doubt; see the notes after the results.", "structure": {"cell": {"a": 8.765, "b": 12.671, "c": 8.837, "beta": 119.93}, "sites": [["Na", "4e", 0.0053, 0.1543, 0.4845], ["Na", "4e", 0.2284, 0.0601, 0.2049], ["Na", "4e", 0.4685, 0.7265, 0.7543], ["Si", "4e", 0.3527, 0.0088, 0.8863], ["Te", "4e", 0.165, 0.6242, 0.4287], ["Te", "4e", 0.2496, 0.1935, 0.8867], ["Te", "4e", 0.3472, 0.5265, 0.1042]], "relaxed_in": "r²SCAN+rVV10", "starting_structure": "a measured one from the Crystallography Open Database"}, "values": {"band_gap_eV": 2.72, "gap_type": "indirect, but nearly direct", "valence_top_at": "zone-boundary point k = (0.5, 0, 0)", "conduction_bottom_at": "near k = (0.21, 0, −0.3)", "least_direct_gap_eV": 2.74, "least_direct_gap_at": "near k = (0.21, 0, −0.37)", "band_gap_with_spin_orbit_eV": 2.65, "least_direct_gap_with_spin_orbit_eV": 2.67}, "ground_state": {"method": "r²SCAN+rVV10", "program": "dft", "energy_above_hull_meV_per_atom": 4, "band_gap_eV": 2.32, "band_gap_with_spin_orbit_eV": 2.26, "magnetic_order": "none"}, "notes_on_the_results": {"notes": ["The remaining notes are on the crystal's structure and ground state.", "Learned potentials relaxed some other structures of this formula and put them higher, and DFT didn't calculate them, so one may still be lower."]}, "run_times": {"this_property": ["HSE06 single point with band energies, 2 runs (28 atoms): 31 s (8 k-points, bands at 3 k-points) and 44 s (10 k-points, bands at 11 k-points) on 32 vCPUs (AMD EPYC).", "HSE06+SOC single point with band energies (28 atoms, 8 k-points, bands at 3 k-points): 3.6 min on 32 vCPUs (AMD EPYC).", "Together these used 2.6 vCPU-hours."]}}